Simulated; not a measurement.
{"formula": "Au2GeS3", "space_group": "Cmc2_1", "property": "effective masses", "method": {"name": "r²SCAN+rVV10 without spin–orbit coupling or phonons, as the bare bands' conductivity masses, averaged over each edge's carriers at 300 K", "program": "The DFT code and BoltzTraP2 26.3.1", "known_error": "In our tests against HSE06 with spin–orbit coupling, r²SCAN's mean masses were 8% off for the electrons of 12 semiconductors and 13% off for the holes of nine, which were mostly too light."}, "notes": ["The layers lie in the bc plane.", "A carrier's mass is the harmonic mean over directions.", "The distance to the next band is the least at one k-point, among the states within 0.1 eV of the edge.", "Spin–orbit coupling on its heavy atoms can change the masses markedly.", "Coordinates of k are in the reciprocal axes of the conventional cell."], "caution": "The crystal's structure or ground state is in some doubt; see the notes after the results.", "values": {"electron_mass_mₑ": 0.44, "electron_masses_by_direction_mₑ": {"along b": 0.32, "along a": 0.38, "along c": 1.1}, "electron_mass_within_layers_mₑ": 0.49, "electron_density_of_states_mass_mₑ": 0.73, "effective_density_of_conduction_states_at_300_K_per_cm3": 1.6e+19, "conduction_bottom_at": "near k = (0, 0.72, 0)", "distance_to_the_next_conduction_band_eV": 0.67, "hole_mass_mₑ": 0.64, "hole_masses_by_direction_mₑ": {"along c": 0.41, "along a": 0.67, "along b": 1.3}, "hole_mass_within_layers_mₑ": 0.62, "hole_density_of_states_mass_mₑ": 0.69, "effective_density_of_valence_states_at_300_K_per_cm3": 1.4e+19, "valence_top_at": "Γ", "distance_to_the_next_valence_band_eV": 0.7}, "structure": {"cell": {"a": 11.521, "b": 7.906, "c": 6.072}, "sites": [["Au", "8b", 0.138, 0.0065, 0], ["Ge", "4a", 0, 0.3608, 0.334], ["S", "4a", 0, 0.376, 0.707], ["S", "8b", 0.1629, 0.2192, 0.2584]], "relaxed_in": "r²SCAN+rVV10", "starting_structure": "a calculated one from the Alexandria database"}, "ground_state": {"method": "r²SCAN+rVV10", "program": "dft", "energy_above_hull_meV_per_atom": 49, "magnetic_order": "none"}, "notes_on_the_results": {"notes": ["The remaining notes are on the crystal's structure and ground state.", "Learned potentials relaxed some other structures of this formula and put them higher, and DFT didn't calculate them, so one may still be lower.", "At its size, the gap in r²SCAN+rVV10 is typically 20 to 40% too narrow, by our tests, and can be under half the real one."]}, "run_times": {"this_property": ["r²SCAN+rVV10 single point with band energies, 6 runs (12 atoms, 36 k-points): from 12 s (bands at 45 k-points) to 27 s (bands at 320 k-points) on 16 vCPUs (AMD EPYC), summing to 2.1 min.", "r²SCAN+rVV10 single point with band energies (12 atoms, 36 k-points, bands at 1 k-point): 11 s on 4 vCPUs (AMD EPYC).", "BoltzTraP2, band interpolation and Boltzmann transport (12 atoms, 3 bands, 681 irreducible k-points): 20 s on 4 vCPUs (AMD EPYC).", "Together these used 36 vCPU-minutes."]}}